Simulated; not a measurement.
{"formula": "CaAu4Bi", "space_group": "F-43m", "property": "Bader charges", "method": {"name": "r²SCAN, with Bader's analysis of the density", "program": "our DFT code", "known_error": "In our tests on over 100 crystals, our DFT code's and VASP's mean charges of an element differed by 0.01 e in the median, and by about 0.3 e at most, in perchlorates, where our DFT code's match a calculation with all the electrons."}, "notes": ["A Bader charge is not an oxidation state: in a salt it's usually smaller, and in an alloy it also counts how the atoms share the space.", "Our own script averages the atoms' charges, and gives any maximum of the density on a bond between two like atoms of a non-metal or metalloid to those atoms.", "Electrons between the atoms, as in an electride, count as an atom's unless the density has a maximum there.", "The values leave out spin–orbit coupling."], "values": {"mean_charges_e": {"Ca": 1.47, "Au": -0.4, "Bi": 0.15}, "mean_basin_volumes_Å3": {"Ca": 13.7, "Au": 21.6, "Bi": 27.4}}, "structure": {"cell": {"a": 7.992}, "sites": [["Ca", "4a", 0, 0, 0], ["Au", "16e", 0.6254, 0.6254, 0.6254], ["Bi", "4c", 0.25, 0.25, 0.25]], "relaxed_in": "r²SCAN", "starting_structure": "a calculated one from the Materials Project"}, "ground_state": {"method": "r²SCAN", "program": "our DFT code", "energy_above_hull_meV_per_atom": 8, "magnetic_order": "none"}, "notes_on_the_results": {"notes": ["The remaining notes are on the crystal's structure and ground state.", "Spin–orbit coupling takes the ground state's density of states at the Fermi level from 0.37 to 0.49 per eV per atom."]}, "run_times": {"this_property": ["Our DFT code, r²SCAN single point with Bader charges (6 atoms, 9×9×9 k-mesh): 13 s on 4 vCPUs (AMD EPYC)."]}}